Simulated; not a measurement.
{"material": "monolayer PtTe₂ on Cr(100)", "family": "contacts to monolayer semiconductors", "design": {"channel": "1T-PtTe2", "contact": "Cr", "face": "(100)"}, "system": "monolayer PtTe₂ on Cr(100)", "channel": "PtTe₂", "contact": "Cr", "contact_structure": "bcc", "contact_face": "(100)", "method": "One unstrained sheet on a slab of the contact, relaxed in r²SCAN+rVV10 by our DFT code, with 0.1 eV of Gaussian smearing, from a structure that the learned potential PET-MAD had chosen and relaxed. The free sheet's HSE06 band edges, with spin–orbit shifts from r²SCAN in VASP, are placed by the electrostatic potential at the sheet's innermost atoms. The values are the cells' weighted mean.", "check_against_measurements": {"summary": "Against published spectra of 18 monolayers on clean conductors (such as those of Bruix et al.), hole barriers were 0.20 eV off (root mean square, and 0.64 at worst), and the change from one channel to another 0.13 eV off, while three monolayer transistors' electron barriers (Xing et al. and Liu et al.) were 0.16 to 0.63 eV under the calculated ones. The change from one contact to another is much less sure: in those spectra it was 0.23 eV off, no better than predicting no change (0.20), and in devices, mostly of thicker flakes that were calculated as one sheet, it was 0.34 eV off against 0.42, a gain that rests on one laboratory's series, with only 5 of 14 large calculated changes measured at half their size or more. One more measured contact gave no result, as its relaxation didn't settle. A later comparison, with one spectrum each of MoSSe, WSSe, PtTe₂, phosphorene, arsenene and PbI₂ (such as that of Sakano et al.), was worse: their hole barriers were 0.38 eV off (0.73 for phosphorene), and a change of channel 0.41 eV, against 0.73 for predicting none. Beyond those, only the dichalcogenides of Mo and W, PtSe₂, InSe and GaSe were compared. The other properties, the metallic compounds and most of the other contacts weren't.", "properties": {"electron barrier": {"bar": "missed, with an error of 0.23 eV in a change of contact in spectra, against 0.20 for predicting no change, though it met the bar in devices and, over all the spectra, for a change of channel", "least_change_taken_as_resolved": "0.45 eV"}, "hole barrier": {"bar": "missed, with an error of 0.23 eV in a change of contact in spectra, against 0.20 for predicting no change, though it met the bar in devices and, over all the spectra, for a change of channel", "least_change_taken_as_resolved": "0.45 eV"}}, "failed": {"a barrier's change between two contacts, against spectra": "an error in a change of 0.23 eV, against a bar of 0.40 and 0.20 for predicting no change, though it beat that against devices"}}, "limits": "This is an ideal, clean and static contact to an undoped sheet, unlike a metal that is evaporated straight onto one. The free sheet's edges are moved rigidly, which leaves out the contact's screening of the gap and the mixing of their states. Barriers read from transistors can be far lower. Only pure Fe, Co and Ni have spin, and no charge density wave is looked for, though a contact's free top layer can relax into one. The sheet can shift one thin slab's work function by up to about 0.3 eV.", "caution": "Some of these results are doubtful; see the notes after them.", "definitions": "The electron barrier is the sheet's conduction edge less the Fermi level, and the hole barrier the Fermi level less its valence edge. The spacing is between the two facing planes of atoms. The work of separation parts the two without letting either relax.", "free_sheet": {"structure": "1T", "lattice_A": [3.959, 3.959], "ionisation_energy_eV": 4.578, "electron_affinity_eV": 3.926}, "values": {"electron_barrier_eV": 1.121, "hole_barrier_eV": -0.47, "work_function_of_slab_underside_eV": 4.13, "vacuum_level_change_on_adding_sheet_eV": 0.514, "rigid_work_of_separation_J_per_m2": 2.64, "spacing_between_outer_planes_A": 2.172}, "cells": [{"contact_thickness": "6 planes", "contact_strains": [0.0305, -0.0084], "area_A2": 40.71, "weight": 0.5, "values": {"electron_barrier_eV": 1.104, "hole_barrier_eV": -0.453, "work_function_of_slab_underside_eV": 4.117, "vacuum_level_change_on_adding_sheet_eV": 0.513, "rigid_work_of_separation_J_per_m2": 2.654, "spacing_between_outer_planes_A": 2.147}, "largest_force_eV_per_A": 0.025, "structure_from_learned_potential": {"cell_A": [[3.959, 0.0, 0.0], [-1.979, 10.285, 0.0], [0.0, 0.0, 26.04]], "symbols": ["Te", "Pt", "Te", "Te", "Pt", "Te", "Te", "Pt", "Te", "Cr", "Cr", "Cr", "Cr", "Cr", "Cr", "Cr", "Cr", "Cr", "Cr", "Cr", "Cr", "Cr", "Cr", "Cr", "Cr", "Cr", "Cr", "Cr", "Cr", "Cr", "Cr", "Cr", "Cr", "Cr", "Cr", "Cr", "Cr", "Cr", "Cr"], "positions_A": [[2.954, 6.502, 19.04], [2.895, 8.732, 17.549], [4.967, 7.509, 16.108], [4.845, 9.844, 18.996], [4.622, 12.141, 17.449], [6.583, 10.973, 16.068], [2.623, 13.29, 18.855], [2.87, 15.626, 17.681], [4.069, 14.372, 15.603], [1.926, 2.008, 13.902], [0.005, 0.01, 13.706], [1.928, 6.208, 13.831], [0.052, 4.14, 13.802], [0.017, 8.24, 13.791], [1.972, -0.002, 12.525], [1.967, 8.218, 12.541], [1.99, 4.111, 12.528], [0.009, 2.058, 12.574], [0.002, 6.171, 12.571], [0.0, 8.228, 11.022], [1.979, 6.171, 11.022], [1.979, 2.057, 11.022], [0.0, 0.0, 11.022], [0.0, 4.114, 11.022], [0.0, 6.171, 9.711], [1.979, 4.114, 9.711], [1.979, 0.0, 9.711], [1.979, 8.228, 9.711], [0.0, 2.057, 9.711], [0.0, 4.114, 8.145], [1.979, 2.057, 8.145], [0.0, 8.228, 8.145], [1.979, 6.171, 8.145], [0.0, 0.0, 8.145], [0.0, 2.057, 7.0], [1.979, 0.0, 7.0], [0.0, 6.171, 7.0], [1.979, 4.114, 7.0], [1.979, 8.228, 7.0]]}, "structure_after_dft": {"cell_A": [[3.959, 0.0, 0.0], [-1.979, 10.285, 0.0], [0.0, 0.0, 26.04]], "symbols": ["Te", "Pt", "Te", "Te", "Pt", "Te", "Te", "Pt", "Te", "Cr", "Cr", "Cr", "Cr", "Cr", "Cr", "Cr", "Cr", "Cr", "Cr", "Cr", "Cr", "Cr", "Cr", "Cr", "Cr", "Cr", "Cr", "Cr", "Cr", "Cr", "Cr", "Cr", "Cr", "Cr", "Cr", "Cr", "Cr", "Cr", "Cr"], "positions_A": [[2.877, 6.684, 18.977], [2.746, 8.982, 17.576], [4.769, 7.818, 16.179], [4.704, 10.166, 18.954], [4.503, 12.403, 17.438], [6.438, 11.225, 16.03], [2.518, 13.555, 18.831], [2.818, 15.867, 17.638], [4.021, 14.482, 15.555], [1.894, 2.089, 13.85], [-0.065, -0.069, 13.736], [1.802, 6.22, 13.79], [0.018, 4.125, 13.769], [0.216, 8.217, 13.724], [1.978, 0.009, 12.502], [1.996, 8.231, 12.463], [1.971, 4.116, 12.511], [0.005, 2.06, 12.537], [-0.001, 6.159, 12.497], [0.0, 8.228, 11.014], [1.979, 6.171, 11.014], [1.979, 2.057, 11.014], [0.0, 0.0, 11.014], [0.0, 4.114, 11.014], [0.0, 6.171, 9.707], [1.979, 4.114, 9.707], [1.979, 0.0, 9.707], [1.979, 8.228, 9.707], [0.0, 2.057, 9.707], [0.0, 4.114, 8.194], [1.979, 2.057, 8.194], [0.0, 8.228, 8.194], [1.979, 6.171, 8.194], [0.0, 0.0, 8.194], [0.0, 2.057, 6.994], [1.979, 0.0, 6.994], [0.0, 6.171, 6.994], [1.979, 4.114, 6.994], [1.979, 8.228, 6.994]]}}, {"contact_thickness": "7 planes", "contact_strains": [0.0305, -0.0084], "area_A2": 40.71, "weight": 0.5, "values": {"electron_barrier_eV": 1.137, "hole_barrier_eV": -0.486, "work_function_of_slab_underside_eV": 4.142, "vacuum_level_change_on_adding_sheet_eV": 0.515, "rigid_work_of_separation_J_per_m2": 2.626, "spacing_between_outer_planes_A": 2.197}, "largest_force_eV_per_A": 0.027, "structure_from_learned_potential": {"cell_A": [[3.959, 0.0, 0.0], [-1.979, 10.285, 0.0], [0.0, 0.0, 27.474]], "symbols": ["Te", "Pt", "Te", "Te", "Pt", "Te", "Te", "Pt", "Te", "Cr", "Cr", "Cr", "Cr", "Cr", "Cr", "Cr", "Cr", "Cr", "Cr", "Cr", "Cr", "Cr", "Cr", "Cr", "Cr", "Cr", "Cr", "Cr", "Cr", "Cr", "Cr", "Cr", "Cr", "Cr", "Cr", "Cr", "Cr", "Cr", "Cr", "Cr", "Cr", "Cr", "Cr", "Cr"], "positions_A": [[0.977, 6.508, 20.474], [1.049, 8.739, 18.984], [2.936, 7.52, 17.538], [3.056, 9.856, 20.427], [3.28, 12.145, 18.877], [5.282, 10.975, 17.497], [1.322, 13.297, 20.283], [1.067, 15.635, 19.112], [3.844, 14.382, 17.02], [2.029, 2.01, 15.337], [-0.01, 0.029, 15.136], [2.036, 6.219, 15.265], [-0.061, 4.144, 15.227], [-0.032, 8.241, 15.222], [1.987, -0.001, 13.93], [1.995, 8.22, 13.948], [1.972, 4.111, 13.919], [-0.006, 2.056, 13.978], [0.002, 6.172, 13.978], [0.0, 8.228, 12.48], [1.979, 6.171, 12.48], [1.979, 2.057, 12.48], [0.0, 0.0, 12.48], [0.0, 4.114, 12.48], [0.0, 6.171, 11.074], [1.979, 4.114, 11.074], [1.979, 0.0, 11.074], [1.979, 8.228, 11.074], [0.0, 2.057, 11.074], [0.0, 4.114, 9.681], [1.979, 2.057, 9.681], [0.0, 8.228, 9.681], [1.979, 6.171, 9.681], [0.0, 0.0, 9.681], [0.0, 2.057, 8.158], [1.979, 0.0, 8.158], [0.0, 6.171, 8.158], [1.979, 4.114, 8.158], [1.979, 8.228, 8.158], [0.0, 0.0, 7.0], [0.0, 8.228, 7.0], [0.0, 4.114, 7.0], [1.979, 2.057, 7.0], [1.979, 6.171, 7.0]]}, "structure_after_dft": {"cell_A": [[3.959, 0.0, 0.0], [-1.979, 10.285, 0.0], [0.0, 0.0, 27.474]], "symbols": ["Te", "Pt", "Te", "Te", "Pt", "Te", "Te", "Pt", "Te", "Cr", "Cr", "Cr", "Cr", "Cr", "Cr", "Cr", "Cr", "Cr", "Cr", "Cr", "Cr", "Cr", "Cr", "Cr", "Cr", "Cr", "Cr", "Cr", "Cr", "Cr", "Cr", "Cr", "Cr", "Cr", "Cr", "Cr", "Cr", "Cr", "Cr", "Cr", "Cr", "Cr", "Cr", "Cr"], "positions_A": [[1.07, 6.565, 20.375], [1.204, 8.878, 19.001], [3.137, 7.71, 17.568], [3.21, 10.047, 20.379], [3.37, 12.294, 18.837], [5.375, 11.116, 17.465], [1.404, 13.444, 20.216], [1.144, 15.757, 19.018], [3.804, 14.475, 16.912], [2.26, 2.065, 15.196], [-0.074, 0.077, 15.047], [2.151, 6.319, 15.139], [-0.127, 4.093, 15.108], [-0.15, 8.056, 15.099], [1.98, 0.012, 13.782], [1.975, 8.243, 13.767], [1.971, 4.119, 13.778], [0.005, 2.057, 13.793], [-0.004, 6.172, 13.774], [0.0, 8.228, 12.364], [1.979, 6.171, 12.364], [1.979, 2.057, 12.364], [0.0, 0.0, 12.364], [0.0, 4.114, 12.364], [0.0, 6.171, 10.958], [1.979, 4.114, 10.958], [1.979, 0.0, 10.958], [1.979, 8.228, 10.958], [0.0, 2.057, 10.958], [0.0, 4.114, 9.587], [1.979, 2.057, 9.587], [0.0, 8.228, 9.587], [1.979, 6.171, 9.587], [0.0, 0.0, 9.587], [0.0, 2.057, 8.115], [1.979, 0.0, 8.115], [0.0, 6.171, 8.115], [1.979, 4.114, 8.115], [1.979, 8.228, 8.115], [0.0, 0.0, 6.896], [0.0, 8.228, 6.896], [0.0, 4.114, 6.896], [1.979, 2.057, 6.896], [1.979, 6.171, 6.896]]}}], "notes_on_the_results": {"notes": ["in the first cell, the atoms of the sheet's lowest plane lie from 1.78 to 2.41 Å over the contact's top plane, and the barriers are means over places that differ by up to 0.61 eV", "in the second cell, the atoms of the sheet's lowest plane lie from 1.79 to 2.45 Å over the contact's top plane, and the barriers are means over places that differ by up to 0.54 eV", "in the slab's own method the sheet's valence edge lies at +0.14 eV from the Fermi level, so with 0.1 eV of smearing holes enter that band and hold the Fermi level there; the hole barrier uses HSE06's edge with its spin–orbit shift, which lies at +0.33 eV from that one", "a negative hole barrier means that there is none, and its size is overstated, by up to 0.33 eV, since in the slab's own method, which has no spin–orbit coupling, that band begins to fill so much later", "a bond in the sheet has changed by over 10%, so the barriers only say where the free sheet's edges would lie"]}, "run_times": ["starting structure from the learned potential PET-MAD, 2 runs (39 to 44 atoms): 37 to 40 s each on 16 vCPUs (AMD EPYC).", "r²SCAN+rVV10 relaxation in our DFT code, 2 runs (39 to 44 atoms): 376 to 1,817 s each on 16 vCPUs (AMD EPYC, Intel Xeon).", "r²SCAN+rVV10 single point in our DFT code, 2 runs (39 to 44 atoms): 126 to 526 s each on 16 vCPUs (AMD EPYC, Intel Xeon).", "r²SCAN+rVV10 single points on the whole and its two parts in our DFT code, 2 runs (39 to 44 atoms): 120 to 149 s each on 16 vCPUs (AMD EPYC)."]}